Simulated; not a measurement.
{"formula": "Ca2Pd3Ge2", "space_group": "Pmma", "property": "relaxed structure and formation energy", "method": {"name": "r²SCAN", "program": "dft", "known_error": "On alloys and other crystals with few anions or none in our tests, it missed measured formation enthalpies by 0.05 eV per atom and volumes by 1.5% on average. Its competing phases and elements may have used any of our builds. Put on one zero, their energies agreed within 0.13 meV per atom in nine of ten, but about one magnetic run in fifty ended in another state."}, "notes": ["A learned potential took the relaxation's first steps, and DFT finished it. No distortion of lower symmetry was looked for, except any that an order of spins or orbitals brings, so the crystal may be unstable against one.", "The hull is built from a list of measured and predicted phases of these elements, in the same method. Most of those were relaxed by a learned potential and then loosely by DFT, which in a few left the potential's cell as it was.", "In our tests the cohesive energies of 22 transition metals missed by 0.4 eV per atom on average, and a compound carries its elements' errors in proportion.", "The states at the Fermi level are averaged over about 0.1 eV.", "A label such as Ca1 counts that element's sites, in the structure's order.", "The formation energy is relative to fcc Ca, fcc Pd (ferromagnetic in r²SCAN, unlike the real metal; the moments lower that metal by about 10 meV per Pd atom) and diamond Ge.", "Our list of phases has no other structure of this formula, so none was compared."], "structure": {"cell": {"a": 9.622, "b": 4.204, "c": 7.073}, "sites": [["Ca", "2a", 0, 0, 0], ["Ca", "2f", 0.25, 0.5, 0.3542], ["Pd", "2e", 0.25, 0, 0.7125], ["Pd", "4j", 0.0617, 0.5, 0.6774], ["Ge", "2c", 0, 0, 0.5], ["Ge", "2f", 0.25, 0.5, 0.9259]], "relaxed_in": "r²SCAN", "before_relaxation": {"source": "a guess, made by putting other elements into another crystal's structure, and relaxing or resizing it with learned potentials", "space_group": "Pmma", "cell": {"a": 9.692, "b": 4.196, "c": 7.071}, "sites": [["Ca", "2a", 0, 0, 0], ["Ca", "2f", 0.25, 0.5, 0.3475], ["Pd", "2e", 0.25, 0, 0.7065], ["Pd", "4j", 0.0624, 0.5, 0.6744], ["Ge", "2c", 0, 0, 0.5], ["Ge", "2f", 0.25, 0.5, 0.9153]]}}, "values": {"formation_energy_eV_per_atom": -0.74, "energy_above_hull_meV_per_atom": 73, "cohesive_energy_eV_per_atom": 4.2, "band_gap_eV": 0.0, "states_at_fermi_level_per_eV_per_atom": 0.41, "unenhanced_sommerfeld_coefficient_mJ_per_K2_per_mol_of_atoms": 0.98, "density_g_per_cm3": 6.32, "volume_Å3_per_atom": 20.44, "magnetic_order": "none", "dimensions_of_bonding": 3, "is_polar": false, "nearest_neighbours_Å": {"Pd–Ge": 2.52, "Ca–Pd": 2.92}, "neighbours": {"Ca1": "6 Pd (2 at 3.15 and 4 at 3.16 Å) and 6 Ge (4 at 3.24 and 2 at 3.54 Å)", "Ca2": "6 Pd (2 at 2.92, 2 at 3.01 and 2 at 3.29 Å) and 5 Ge (1 at 3.03 and 4 at 3.36 Å)", "Pd1": "4 Ge (2 at 2.59 and 2 at 2.84 Å), 4 Pd at 2.79 Å and 4 Ca (2 at 3.15 and 2 at 3.29 Å)", "Pd2": "3 Ge at 2.52 Å, 3 Pd (1 at 2.78 and 2 at 2.79 Å) and 4 Ca (1 at 2.92, 1 at 3.01 and 2 at 3.16 Å)", "Ge1": "6 Pd (4 at 2.52 and 2 at 2.84 Å) and 6 Ca (4 at 3.36 and 2 at 3.54 Å) [distorted icosahedron]", "Ge2": "4 Pd (2 at 2.52 and 2 at 2.59 Å) and 5 Ca (1 at 3.03 and 4 at 3.24 Å)"}, "lowest_mixture_of_other_formulas": [{"formula": "CaPd2Ge", "space_group": "Pnma", "share_of_atoms": 0.5, "formation_energy_eV_per_atom": -0.793, "structure_is_from": "Alexandria"}, {"formula": "Ca5Pd6Ge6", "space_group": "Im-3m", "share_of_atoms": 0.304, "formation_energy_eV_per_atom": -0.825, "structure_is_from": "the Materials Project"}, {"formula": "Ca4Pd4Ge3", "space_group": "C2/c", "share_of_atoms": 0.196, "formation_energy_eV_per_atom": -0.847, "structure_is_by_analogy": true}], "energy_above_that_mixture_meV_per_atom": 73}, "notes_on_the_results": {"notes": ["The relaxed crystal is itself among the listed phases, one built by analogy with a form of Ca₂Ni₃Ge₂.", "No lower state came from starting with parallel spins."]}, "run_times": {"relaxation_and_ground_state": ["The learned potential PET-MAD, first guess at the structure, which DFT may not use (14 atoms): 7 s on 4 vCPUs (Intel Xeon).", "r²SCAN single point, 2 runs (14 atoms): 25 s (120 k-points, light settings) and 26 s (36 k-points, spin-polarised) on 4 vCPUs (Intel Xeon).", "r²SCAN single point, 3 runs (14 atoms): from 5 s to 19 s (both of those: 120 k-points, spin-polarised, light settings) on 16 vCPUs, summing to 31 s.", "r²SCAN relaxation (14 atoms, 126 k-points, 5 steps): 18 s on 16 vCPUs (Intel Xeon).", "r²SCAN single point with band energies (14 atoms, 168 k-points, bands at 158 k-points): 19 s on 16 vCPUs (Intel Xeon).", "Together these used 22 vCPU-minutes."]}}